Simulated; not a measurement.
{"formula": "ScAlCO", "space_group": "R-3m", "property": "Seebeck coefficient against doping and temperature", "of": {"carriers": "holes"}, "method": {"name": "Boltzmann equation at a constant relaxation time, on r²SCAN's bands with spin–orbit coupling", "program": "The DFT code and BoltzTraP2 26.3.1", "known_error": "In our tests on 18 doped crystals with gaps under 1 eV in r²SCAN, it missed 76 measured coefficients by 24 μV/K in the median, and nine in ten by under 100. Our checks add no k-points between the lines that a note describes, so a value can occasionally be off by several times what they show, above all where many bands cross near an edge, as in a supercell."}, "notes": ["Each mass is that of one parabolic band with as many holes and the same conductivity or Seebeck coefficient. Those are of the holes alone, and count the undoped crystal's own among them.", "While one sign of carrier conducts, the coefficient depends on how the relaxation time changes with energy, and not on its length. The second set of values has scattering in proportion to the density of states, which in doped crystals missed measurements by more, nearly always falling short, and sometimes had the wrong sign.", "The highest power factor is sought among the dopings of 10¹⁷ to 10²¹ per cm³ that give the coefficient the carriers' own sign, and leave the Fermi level within 0.5 eV of the gap.", "Doping only moves the Fermi level in the static crystal's bands, which is crude at 10²¹ per cm³. Phonon drag and polarons are left out, and whether the crystal can be so doped or so heated isn't calculated.", "The remaining notes are on the crystal's structure and ground state.", "A real form can lie above another if it is made at high pressure or temperature. DFT can also misrank two forms, as r²SCAN puts rutile above anatase, and hcp Co above bcc."], "caution": "Some of these results are doubtful; see the notes after them.", "values": {"net_doping_per_cm3": [1e+18, 1e+19, 1e+20, 1e+21], "seebeck_coefficient_microvolt_per_K": {"300 K": [547, 350, 156, 23], "600 K": [462, 410, 214, 46], "900 K": [28, 292, 247, 67]}, "seebeck_coefficient_with_scattering_by_density_of_states_microvolt_per_K": {"300 K": [524, 328, 148, 17], "600 K": [490, 399, 205, 35], "900 K": [160, 335, 236, 51]}, "seebeck_coefficient_by_axis_microvolt_per_K": {"a": {"300 K": [548, 350, 156, 23], "600 K": [474, 410, 214, 46], "900 K": [50, 302, 247, 67]}, "c": {"300 K": [458, 260, 66, 16], "600 K": [-545, 256, 122, 40], "900 K": [-521, -508, 66, 75]}}, "conductivity_over_relaxation_time_1e18_per_ohm_m_s": {"300 K": [0.048, 0.48, 4.8, 41], "600 K": [0.058, 0.47, 4.6, 40], "900 K": [0.42, 0.61, 4.5, 39]}, "conductivity_over_relaxation_time_by_axis_1e18_per_ohm_m_s": {"a": {"300 K": [0.071, 0.71, 7.1, 61], "600 K": [0.086, 0.7, 7.0, 60], "900 K": [0.6, 0.91, 6.7, 59]}, "c": {"300 K": [0.00073, 0.0068, 0.04, 0.049], "600 K": [0.0019, 0.0035, 0.025, 0.054], "900 K": [0.047, 0.022, 0.02, 0.061]}}, "undoped_seebeck_coefficient_microvolt_per_K": {"300 K": -80, "600 K": -37, "900 K": -20}, "undoped_seebeck_coefficient_with_scattering_by_density_of_states_microvolt_per_K": {"300 K": -42, "600 K": 93, "900 K": 119}, "undoped_seebeck_coefficient_by_axis_microvolt_per_K": {"a": {"300 K": -13, "600 K": -4, "900 K": 1}, "c": {"300 K": -1137, "600 K": -673, "900 K": -516}}, "undoped_conductivity_over_relaxation_time_1e18_per_ohm_m_s": {"300 K": 3.3e-05, "600 K": 0.034, "900 K": 0.42}, "undoped_conductivity_over_relaxation_time_by_axis_1e18_per_ohm_m_s": {"a": {"300 K": 4.7e-05, "600 K": 0.049, "900 K": 0.6}, "c": {"300 K": 6e-06, "600 K": 0.005, "900 K": 0.052}}, "undoped_carriers_of_each_sign_per_cm3": {"300 K": 320000000000000.0, "600 K": 3.5e+17, "900 K": 4.6e+18}, "fermi_level_below_the_valence_band_top_eV": {"300 K": [-0.1, -0.04, 0.04, 0.3], "600 K": [-0.24, -0.13, 0.01, 0.3], "900 K": [-0.29, -0.22, -0.04, 0.3]}, "conductivity_mass_in_electron_masses": {"300 K": [0.59, 0.59, 0.59, 0.69], "600 K": [0.6, 0.6, 0.61, 0.7], "900 K": [0.62, 0.62, 0.63, 0.72]}, "seebeck_mass_in_electron_masses": {"300 K": [1.5, 1.5, 1.4, 0.77], "600 K": [1.2, 1.2, 1.2, 0.78], "900 K": [1.1, 1.1, 1.0, 0.77]}, "highest_power_factor_over_relaxation_time_1e10_W_per_m_K2_s": {"300 K": 12, "600 K": 23, "900 K": 32}, "doping_at_that_power_factor_per_cm3": {"300 K": 9e+19, "600 K": 2e+20, "900 K": 3e+20}, "seebeck_coefficient_at_that_power_factor_microvolt_per_K": {"300 K": 162, "600 K": 169, "900 K": 170}, "gap_of_these_bands_eV": 0.62}, "structure": {"cell": {"a": 3.27, "c": 30.08}, "sites": [["Sc", "3a", 0, 0, 0], ["Sc", "3b", 0, 0, 0.5], ["Al", "6c", 0, 0, 0.2391], ["C", "6c", 0, 0, 0.1181], ["O", "6c", 0, 0, 0.3002]], "relaxed_in": "r²SCAN", "starting_structure": "a measured one from the Crystallography Open Database"}, "ground_state": {"method": "r²SCAN", "program": "dft", "energy_above_hull_meV_per_atom": 15, "magnetic_order": "none"}, "notes_on_the_results": {"notes": ["The undoped crystal's own electrons and holes change the coefficient by 10 μV/K or more up to 10¹⁸ per cm³ at 600 K and up to 10¹⁹ at 900 K, and the second set's often at heavier doping and lower temperature too. Those values hang on the gap, and on giving electrons and holes the same relaxation time. r²SCAN usually makes a gap too narrow. HSE06 gives these bands a gap of 1.18 eV.", "The bands have a gap of 0.62 eV, against a gap of 0.62 eV without spin–orbit coupling.", "Within 0.3 eV of their top, the valence bands have maxima at Γ (one valley, shared by 2 bands).", "The sums count the calculated bands' states within 1.2 eV of the band edges, with BoltzTraP2's limit on the Fermi function's argument (fd._FD_XMAX) set to 60. For the second set, our script finds the mean squared velocity at each energy in bins of 0.005 meV, on up to eight randomly shifted k-meshes.", "BoltzTraP2 interpolated the bands from 437 k-points that symmetry leaves distinct, and misses further points near the edges by about 1 meV. The crystal's lattice planes lie up to 10.0 Å apart, so each k-point near a band edge was put on a line of 12 across the zone, at right angles to those planes. As a check, the sums were repeated with lines of half as many, and with a Fourier series that is smoother from one line to the next, each time with other random shifts. That changes the given tables of Seebeck coefficients and conductivities by 3% or less, with a coefficient's size taken as at least 86 μV/K and at most 500.", "The undoped values hang on the gap, and the coefficient above all on the assumption that electrons and holes have the same relaxation time. At 600 and 900 K the two sets disagree even in its sign, so the bands alone don't settle it. At 300 K they hold only for a perfect crystal, since a real one's defects can outnumber so few carriers.", "The values without an axis are for grains of all orientations side by side. It can conduct under 5% as well along c as it does at best, so the coefficient there is of little use, and a few carriers of the other sign can set it.", "The remaining notes are on the crystal's structure and ground state.", "The crystal lies 15 meV per atom above another structure of this formula, one from the Materials Project in space group P6_3mc.", "At its size, the gap in r²SCAN is typically 20 to 40% too narrow, by our tests, and can be under half the real one."]}, "run_times": {"this_property": ["r²SCAN+SOC single point with band energies, 3 runs (8 atoms, 196 k-points): from 7 s (bands at 49 k-points) to 10 s (bands at 110 k-points) on 16 vCPUs (AMD EPYC), summing to 26 s.", "r²SCAN+SOC single point with band energies (8 atoms, 196 k-points, bands at 167 k-points): 59 s on 4 vCPUs (Intel Xeon).", "BoltzTraP2, band interpolation and Boltzmann transport, 3 runs (8 atoms, 6 bands): from 8 s (320 irreducible k-points) to 11 s (437 irreducible k-points) on 4 vCPUs (AMD EPYC), summing to 30 s.", "BoltzTraP2, band interpolation and search for valleys (8 atoms, 6 bands, 276 irreducible k-points): 5 s on 4 vCPUs (AMD EPYC).", "Together these used 13 vCPU-minutes."]}}